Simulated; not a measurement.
{"formula": "HfNbFeSi2", "space_group": "C2/m", "property": "relaxed structure and formation energy", "method": {"name": "r²SCAN", "program": "dft", "known_error": "On magnetic metals in our tests, it missed measured formation enthalpies by 0.08 eV per atom and volumes by 2% on average. Its competing phases and elements may have used any of our builds. Put on one zero, their energies agreed within 0.13 meV per atom in nine of ten, but about one magnetic run in fifty ended in another state."}, "notes": ["A learned potential took the relaxation's first steps, and DFT finished it. No distortion of lower symmetry was looked for, except any that an order of spins or orbitals brings, so the crystal may be unstable against one.", "The values with spin–orbit coupling rest on a further run, with no atom moved and the spins started along c. All the others leave it out.", "The hull is built from a list of measured and predicted phases of these elements, in the same method. Most of those were relaxed by a learned potential and then loosely by DFT, which in a few left the potential's cell as it was.", "In our tests the cohesive energies of 22 transition metals missed by 0.4 eV per atom on average, and a compound carries its elements' errors in proportion.", "The states at the Fermi level are averaged over about 0.1 eV.", "A label such as Si1 counts that element's sites, in the structure's order.", "Our list of phases has no other structure of this formula, so none was compared.", "r²SCAN puts the magnetic metals Cr, Fe and Co too low in energy beside many of their compounds, so one that has been made can seem unstable, most of all where that element is among its competing phases. In our tests, the formation energies of CoSb, Co₂P, Zr₂Co, HfCo₂, FeGe, FeSi and Cr₃Si lay about 0.1 to 0.2 eV per atom above measured ones, but those of Pt's alloys with Cr or Fe (CrPt₃, FePt, FePt₃ and Fe₃Pt) lay about as far below.", "r²SCAN can give a metal moments that are too large, or that the real one lacks, and can choose the wrong order."], "caution": "Some of these results are doubtful; see the notes after them.", "values": {"formation_energy_eV_per_atom": -0.649, "energy_above_hull_meV_per_atom": 60, "cohesive_energy_eV_per_atom": 6.01, "band_gap_eV": 0.0, "states_at_fermi_level_per_eV_per_atom": 0.59, "unenhanced_sommerfeld_coefficient_mJ_per_K2_per_mol_of_atoms": 1.4, "density_g_per_cm3": 8.52, "volume_Å3_per_atom": 14.94, "magnetic_order": "antiferromagnetic", "kind_of_order_is_decided_in_this_method": true, "net_moment_μB_per_formula_unit": 0.0, "formation_energy_with_spin_orbit_eV_per_atom": -0.651, "band_gap_with_spin_orbit_eV": 0.0, "states_at_fermi_level_with_spin_orbit_per_eV_per_atom": 0.59, "dimensions_of_bonding": 3, "is_polar": false, "nearest_neighbours_Å": {"Fe–Si": 2.22, "Hf–Si": 2.66, "Nb–Si": 2.66}, "neighbours": {"Hf": "7 Si at 2.66 to 3.04 Å, 4 Fe (2 at 2.76, 1 at 2.80 and 1 at 2.88 Å), 1 Hf at 3.24 Å and 4 Nb (2 at 3.32, 1 at 3.37 and 1 at 3.38 Å)", "Nb": "6 Si at 2.66 to 2.82 Å, 2 Fe at 3.09 Å, 3 Nb (1 at 3.11 and 2 at 3.22 Å) and 4 Hf (2 at 3.32, 1 at 3.37 and 1 at 3.38 Å)", "Fe": "4 Si (2 at 2.22, 1 at 2.32 and 1 at 2.33 Å), 4 Hf (2 at 2.76, 1 at 2.80 and 1 at 2.88 Å), 2 Fe at 2.91 Å and 2 Nb at 3.09 Å", "Si1": "3 Fe (2 at 2.22 and 1 at 2.32 Å), 1 Si at 2.48 Å, 1 Nb at 2.66 Å and 5 Hf (2 at 2.80, 2 at 2.83 and 1 at 3.04 Å)", "Si2": "1 Fe at 2.33 Å, 1 Si at 2.38 Å, 2 Hf at 2.66 Å and 5 Nb (2 at 2.68, 1 at 2.74 and 2 at 2.82 Å)"}, "lowest_mixture_of_other_formulas": [{"formula": "Hf2Nb3Si4", "space_group": "P2_1/c", "share_of_atoms": 0.45, "formation_energy_eV_per_atom": -0.863, "structure_is_from": "Alexandria"}, {"formula": "HfFe2Si2", "space_group": "Pbcm", "share_of_atoms": 0.25, "formation_energy_eV_per_atom": -0.535, "structure_is_from": "the Materials Project"}, {"formula": "HfFeSi", "space_group": "Pnma", "share_of_atoms": 0.15, "formation_energy_eV_per_atom": -0.685, "structure_is_from": "our own calculations"}, {"formula": "NbFeSi", "space_group": "Pnma", "share_of_atoms": 0.15, "formation_energy_eV_per_atom": -0.565, "structure_is_from": "the Materials Project"}], "energy_above_that_mixture_meV_per_atom": 60}, "structure": {"cell": {"a": 9.553, "b": 3.873, "c": 9.234, "beta": 118.99}, "sites": [["Hf", "4i", 0.0022, 0, 0.1766], ["Nb", "4i", 0.1859, 0, 0.5946], ["Fe", "4i", 0.2787, 0, 0.1293], ["Si", "4i", 0.3514, 0, 0.9236], ["Si", "4i", 0.4836, 0, 0.6196]], "relaxed_in": "r²SCAN", "before_relaxation": {"source": "a calculated one from the Open Quantum Materials Database", "space_group": "C2/m", "cell": {"a": 9.589, "b": 3.861, "c": 9.236, "beta": 119.02}, "sites": [["Hf", "4i", 0.0036, 0, 0.1768], ["Nb", "4i", 0.1866, 0, 0.5969], ["Fe", "4i", 0.2781, 0, 0.1257], ["Si", "4i", 0.3512, 0, 0.9233], ["Si", "4i", 0.4842, 0, 0.6204]]}}, "notes_on_the_results": {"notes": ["The formation energy is relative to hcp Hf, bcc Nb, ferromagnetic bcc Fe and diamond Si.", "In its magnetic order, a distortion shifts atoms by up to 0.01 Å, which is averaged out in the structure that is given."]}, "run_times": {"relaxation_and_ground_state": ["The learned potential PET-OMat, first guess at the structure, which DFT may not use (10 atoms): 10 s on 4 vCPUs (AMD EPYC).", "r²SCAN single point, 4 runs (10 atoms): from 16 s (300 k-points, light settings) to 24 s (72 k-points, spin-polarised) on 4 vCPUs, summing to 73 s.", "r²SCAN single point, 24 runs: from 7 s (10 atoms, 300 k-points, spin-polarised, light settings) to 1.8 min (20 atoms, 350 k-points, spin-polarised) on 16 vCPUs (AMD EPYC), summing to 11 min.", "r²SCAN relaxation, 4 runs: from 14 s (10 atoms, 288 k-points, 6 steps) to 65 s (20 atoms, 140 k-points, spin-polarised, 6 steps) on 16 vCPUs (AMD EPYC), summing to 2.7 min.", "r²SCAN single point with band energies (20 atoms, 350 k-points, bands at 426 k-points, spin-polarised): 2.3 min on 16 vCPUs (AMD EPYC).", "r²SCAN single point with density of states (20 atoms, 72 k-points, 576-point k-mesh for the density of states, spin-polarised): 49 s on 16 vCPUs (AMD EPYC).", "r²SCAN+SOC single point with density of states (20 atoms, 72 k-points, 576-point k-mesh for the density of states): 4.4 min on 16 vCPUs (AMD EPYC).", "Together these used 5.9 vCPU-hours."]}}